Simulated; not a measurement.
{"formula": "Ba2CoRhGa6", "space_group": "R-3m", "property": "surface energy and work function", "of": {"face": "(0 1 -1 2)", "terminations": ["half a plane of Ba, with 2 Ga at 0.37 Å beneath it as cut", "half a plane of Ba, with 2 Ga at 1.62 Å beneath it as cut"]}, "method": {"name": "r²SCAN on a slab", "program": "dft", "known_error": "In our r²SCAN tests on four faces of Fe and Ni, work functions were 0.25 to 1.0 eV too low, and Fe's mean surface energy matched measurement; other magnets' are untested."}, "notes": ["The slab was started in the crystal's magnetic order, and no other was tried at the face.", "The surface stress is rough: in our test on one face of a metal, it went from 0.8 to 1.9 N/m with the mesh and the thickness.", "The moments are sizes, for each element's outermost atoms, however deep those lie. Each is within a sphere whose radius is about 0.4 of its atom's shortest bond, so a change in that bond at the face changes the value by that alone.", "The cut leaves half of one plane on each side, and a face that ends in a whole plane can have very different values.", "The cut breaks 22.3 Ba–Ga (3.44 to 3.52 Å), 8.9 Ga–Ga (2.77 to 2.89 Å), 3.3 Ba–Ba (4.04 Å), 2.2 Co–Ga (2.35 Å) and 2.2 Rh–Ga (2.52 Å) bonds per nm², for the two new faces together.", "The slab's two sides differ, so its energy and stress are their means, and any pair of numbers is in the order of the terminations.", "The slab is bare and stoichiometric. A learned potential (PET-OMat) chose its cut and starting positions, from which r²SCAN relaxed it, with its middle held. A reconstruction may have been missed, and no other thickness was tried.", "The remaining notes are on the crystal's structure and ground state.", "r²SCAN puts the magnetic metals Cr, Fe and Co too low in energy beside many of their compounds, so one that has been made can seem unstable, most of all where that element is among its competing phases.", "r²SCAN can give a metal moments that are too large, or that the real one lacks, and can choose the wrong order."], "structure": {"cell": {"a": 6.459, "c": 17.547}, "sites": [["Ba", "6c", 0, 0, 0.2108], ["Co", "3a", 0, 0, 0], ["Rh", "3b", 0, 0, 0.5], ["Ga", "18h", 0.1429, 0.8571, 0.6107]], "relaxed_in": "r²SCAN", "starting_structure": "a calculated one from the Alexandria database", "slab": {"atoms": 80, "thickness_A": 18.9, "surface_cell": {"a": 6.94, "b": 12.9, "gamma": 90.0}}}, "values": {"mean_surface_energy_J_per_m2": 0.9, "work_function_eV": [2.94, 2.69], "mean_tensile_surface_stress_averaged_over_directions_N_per_m": 1.6, "outer_atoms_move_out_from_slab_middle_A": [{"Ba": 0.17}, {"Ba": 0.02}], "moment_within_spheres_of_topmost_atoms_μB": [{"Co": 1.01}, {"Co": {"least": 0.4, "greatest": 1.08}}], "their_moment_within_spheres_in_the_crystal_μB": [{"Co": 0.83}, {"Co": 0.83}]}, "ground_state": {"method": "r²SCAN", "program": "dft", "energy_above_hull_meV_per_atom": 33, "magnetic_order": "antiferromagnetic"}, "notes_on_the_results": {"notes": ["Another cut of this face gives 0.84 J/m², as the mean of its two sides."]}, "run_times": {"this_property": ["The learned potential PET-OMat, first guess at the structure, which DFT may not use (20 atoms): 10 s on 4 vCPUs (AMD EPYC).", "The learned potential PET-OMat, screening and relaxations of candidate slabs, 4 runs: from 83 s (at most 96 atoms, 1 face) to 3.7 min (at most 96 atoms, 9 faces) on 16 vCPUs, summing to 9.5 min.", "r²SCAN relaxation in a fixed cell, 4 runs (spin-polarised, cell with vacuum): from 4.2 min (40 atoms, 24 k-points, 7 steps) to 14 min (40 atoms, 24 k-points, 10 steps) on 16 vCPUs, summing to 35 min.", "r²SCAN relaxation in a fixed cell, 3 runs (80 atoms, 12 k-points, spin-polarised, cell with vacuum): from 13 min (10 steps) to 37 min (9 steps) on 32 vCPUs, summing to 75 min.", "r²SCAN single point, 12 runs (spin-polarised): from 58 s (20 atoms, 540 k-points) to 28 min (80 atoms, 20 k-points, cell with vacuum) on 16 vCPUs, summing to 82 min.", "Together these used 74 vCPU-hours.", "These runs were for 6 cuts of its faces together."]}}